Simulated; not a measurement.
{"material": "amorphous Si₇₅P₁₄Al₁₁ oxide", "family": "silicate glasses and oxynitrides", "design": {"base": "Si", "second": "P", "second_percent": 14, "third": "Al", "third_percent": 11, "fourth": null, "fourth_percent": 0, "nitrogen": 0}, "nominal_atomic_percent": {"Al": 3.65, "O": 66.83, "P": 4.64, "Si": 24.88}, "method": "One cell of this glass, which learned potentials quenched from the melt and DFT then relaxed. One cell's values scatter about the glass's. Springs kept the hot anions from pairing. So fast a quench leaves more disorder than a real glass has, and the composition may really crystallise or unmix. VASP then calculated the cells in r²SCAN+rVV10 at one k-point, without spin. A cell counts as relaxed if no force is over 0.15 eV/Å. A learned potential proposes how the ions follow a strain or a field, and directions in which it slides are pinned. That can leave one cell's modulus a fifth too high. The moduli are Voigt's averages, an upper bound. Neighbours are counted within 1.32 times the cation's usual distance to its three nearest anions, and their means are over the cations. The mean bond length averages each kind of bond's median. The formation energy is from the elements' crystals and molecules, whose runs had their own cutoff and k-meshes, with no correction. The electrons' responses are plain r²SCAN's. The spectrum is of independent electrons on a finer mesh, with the empty bands raised by HSE06's shift. Tauc's line is fitted where α is 30,000 to 200,000 per cm, and no gap is given where it ends well below the cells' lowest transitions. The index is at 633 nm, from ε∞ in a finite field, with that spectrum's dispersion.", "check_against_measurements": {"summary": "Against measurements on dense films and bulk glasses of oxides and oxynitrides, this method's mean error, and its root-mean-square error in a change, were: density 1% low and 5% (45 cases); Young's modulus 18% low and 21% (29 cases); index 1% high and 3% (34 cases); dielectric constant κ 3% low and 37% (76 cases); Tauc gap 13% low and 23% (31 cases, and 1 with no value). Over amorphous materials of all sorts, they were 1% high and 2% for 50 bond lengths, and 1% high and 13% for 53 coordination numbers. No formation energy or thermal conductivity was compared.", "properties": {"density": {"bar": "met", "least_change_taken_as_resolved": "12%"}, "Young's modulus": {"bar": "missed, with an error in a change of 21% (23% among films), against a bar of 11% and 64% for predicting no change", "least_change_taken_as_resolved": "26%"}, "refractive index": {"bar": "missed, with an error in a change of 4.1% among films, against a bar of 3.5% and 19% for predicting no change", "least_change_taken_as_resolved": "7%"}, "dielectric constant κ": {"bar": "missed, with an error in a change of 37% (45% among films), against a bar of 15% and 90% for predicting no change", "least_change_taken_as_resolved": "45%"}, "Tauc gap": {"bar": "missed, with an error in a change of 23%, against a bar of 9% and 39% for predicting no change", "least_change_taken_as_resolved": "26%"}, "mean bond length": {"bar": "missed, with an error in a change of 2.7% among films, against a bar of 2% and 22% for predicting no change", "least_change_taken_as_resolved": "4%"}, "mean coordination number": {"bar": "missed, with an error in a change of 13% (15% among films), against a bar of 10% and 69% for predicting no change", "least_change_taken_as_resolved": "17%"}}}, "atoms_in_the_cell": {"Al": 4, "O": 64, "P": 4, "Si": 24}, "density_g_per_cm3": 2.337, "youngs_modulus_gpa": 64.407, "mean_coordination": 3.969, "mean_bond_length_angstrom": 1.623, "formation_energy_ev_per_atom": -2.869, "bulk_modulus_gpa": 33.639, "shear_modulus_gpa": 27.271, "failures": [], "structure_from_the_learned_potential": {"cubic_cell_side_angstrom": 11.101, "positions_angstrom": {"Al": [[3.915, 2.111, 9.211], [10.776, 10.318, 0.162], [9.056, 2.64, 2.837], [7.325, 5.357, 5.224]], "O": [[2.868, 9.581, 4.512], [5.965, 5.59, 10.501], [1.628, 6.467, 5.782], [9.508, 10.431, 4.049], [0.455, 10.273, 5.434], [10.062, 6.762, 1.96], [7.715, 5.875, 1.28], [3.8, 6.644, 7.205], [4.654, 7.784, 5.088], [10.449, 5.093, 8.815], [2.168, 8.803, 6.905], [2.483, 10.091, 1.881], [7.118, 10.017, 5.99], [8.254, 5.87, 3.874], [10.92, 4.607, 6.299], [9.487, 2.863, 7.711], [10.032, 7.644, 8.521], [0.729, 2.769, 2.338], [5.155, 3.743, 0.978], [9.702, 4.258, 2.252], [7.958, 9.119, 8.195], [4.561, 5.044, 5.142], [2.931, 2.125, 1.112], [6.792, 3.321, 10.217], [7.18, 3.735, 5.723], [2.393, 1.336, 9.496], [5.363, 10.279, 4.307], [2.218, 3.932, 5.302], [3.867, 2.391, 7.527], [9.801, 9.794, 1.528], [5.1, 0.264, 6.521], [9.623, 9.748, 10.059], [0.956, 3.124, 8.156], [9.149, 0.244, 7.16], [10.77, 1.091, 9.14], [5.973, 7.806, 0.636], [4.337, 3.799, 9.761], [10.892, 8.21, 4.095], [7.4, 10.768, 2.556], [5.345, 1.214, 9.626], [8.039, 7.429, 10.221], [1.136, 9.353, 10.881], [0.824, 2.924, 10.786], [5.355, 10.301, 0.949], [2.544, 0.34, 6.329], [4.549, 8.426, 2.658], [7.093, 1.118, 0.48], [6.428, 6.378, 6.257], [7.343, 3.011, 3.148], [9.438, 1.201, 2.06], [0.584, 0.623, 0.697], [9.506, 9.009, 6.035], [1.43, 6.731, 8.4], [1.48, 7.768, 1.614], [6.824, 1.162, 4.99], [0.435, 5.052, 3.858], [3.766, 3.667, 3.066], [9.23, 2.395, 4.592], [5.197, 1.424, 2.277], [3.464, 8.491, 0.242], [0.045, 6.809, 10.668], [4.121, 2.207, 5.041], [0.978, 5.23, 1.355], [8.044, 1.28, 9.192]], "P": [[6.112, 11.007, 5.431], [2.117, 9.055, 0.909], [5.529, 4.12, 10.627], [10.411, 9.39, 4.79]], "Si": [[3.812, 1.342, 6.377], [4.294, 8.991, 4.114], [6.256, 0.355, 1.623], [3.693, 3.736, 4.679], [10.716, 3.921, 7.739], [1.036, 5.035, 5.341], [1.286, 2.0, 0.966], [4.817, 8.807, 1.113], [6.794, 1.644, 10.104], [9.06, 10.809, 2.484], [2.014, 9.998, 5.813], [7.636, 2.596, 4.699], [0.309, 4.303, 2.46], [0.982, 2.069, 9.399], [11.073, 6.563, 9.088], [4.846, 6.447, 5.976], [6.99, 6.718, 0.101], [2.257, 7.191, 7.098], [0.358, 6.717, 1.123], [9.387, 1.358, 8.316], [8.935, 8.51, 9.357], [8.482, 9.905, 6.91], [4.238, 2.665, 1.888], [8.872, 5.777, 2.402]]}}, "structure_relaxed_by_dft": {"cubic_cell_side_angstrom": 11.11, "positions_angstrom": {"Al": [[3.934, 2.118, 9.204], [10.788, 10.317, 0.169], [9.047, 2.644, 2.836], [7.352, 5.363, 5.254]], "O": [[2.879, 9.594, 4.523], [5.972, 5.585, 10.527], [1.63, 6.469, 5.774], [9.518, 10.448, 4.05], [0.452, 10.281, 5.428], [10.073, 6.761, 1.962], [7.721, 5.88, 1.293], [3.798, 6.652, 7.21], [4.661, 7.779, 5.09], [10.449, 5.097, 8.824], [2.156, 8.807, 6.905], [2.455, 10.098, 1.892], [7.12, 10.041, 6.008], [8.27, 5.87, 3.893], [10.93, 4.611, 6.305], [9.501, 2.864, 7.712], [10.036, 7.648, 8.529], [0.73, 2.771, 2.334], [5.164, 3.727, 0.971], [9.703, 4.256, 2.26], [7.969, 9.125, 8.205], [4.555, 5.047, 5.147], [2.931, 2.128, 1.109], [6.804, 3.327, 10.227], [7.173, 3.735, 5.727], [2.412, 1.346, 9.496], [5.382, 10.278, 4.314], [2.21, 3.927, 5.292], [3.879, 2.402, 7.522], [9.814, 9.801, 1.538], [5.096, 0.267, 6.515], [9.632, 9.754, 10.074], [0.961, 3.136, 8.164], [9.147, 0.25, 7.166], [10.796, 1.089, 9.131], [5.98, 7.813, 0.638], [4.35, 3.799, 9.768], [10.889, 8.227, 4.091], [7.405, 10.78, 2.563], [5.368, 1.227, 9.612], [8.049, 7.426, 10.234], [1.139, 9.356, 10.895], [0.825, 2.919, 10.79], [5.361, 10.311, 0.952], [2.539, 0.343, 6.337], [4.555, 8.443, 2.662], [7.091, 1.125, 0.484], [6.434, 6.375, 6.275], [7.334, 3.01, 3.143], [9.439, 1.21, 2.052], [0.58, 0.62, 0.688], [9.511, 9.028, 6.031], [1.423, 6.728, 8.398], [1.486, 7.768, 1.611], [6.818, 1.161, 4.987], [0.426, 5.052, 3.857], [3.769, 3.675, 3.063], [9.223, 2.391, 4.588], [5.193, 1.42, 2.285], [3.462, 8.509, 0.256], [0.048, 6.818, 10.676], [4.12, 2.206, 5.034], [0.979, 5.23, 1.355], [8.081, 1.283, 9.224]], "P": [[6.115, 11.018, 5.436], [2.113, 9.06, 0.917], [5.539, 4.116, 10.636], [10.414, 9.407, 4.789]], "Si": [[3.806, 1.348, 6.375], [4.303, 8.995, 4.125], [6.257, 0.359, 1.629], [3.691, 3.739, 4.677], [10.725, 3.927, 7.746], [1.034, 5.036, 5.339], [1.287, 1.996, 0.965], [4.826, 8.815, 1.116], [6.814, 1.649, 10.111], [9.067, 10.823, 2.486], [2.011, 10.009, 5.816], [7.625, 2.596, 4.698], [0.304, 4.303, 2.459], [0.996, 2.069, 9.398], [11.079, 6.566, 9.096], [4.85, 6.445, 5.983], [6.996, 6.718, 0.109], [2.254, 7.192, 7.095], [0.36, 6.719, 1.123], [9.406, 1.36, 8.322], [8.942, 8.514, 9.372], [8.487, 9.915, 6.919], [4.238, 2.666, 1.89], [8.881, 5.78, 2.413]]}}, "run_times": ["melt and quench on the learned potential PET-MAD-S 1.6 (with VASP's single points, to correct its pressure), 6 runs (96 to 100 atoms): 5,030 to 7,304 s each on 4 vCPUs (AMD EPYC).", "r²SCAN+rVV10 relaxation in VASP, 6 runs (96 to 100 atoms): 209 to 1,315 s each on 16 vCPUs (AMD EPYC, Intel Xeon).", "r²SCAN response to a field in VASP, 4 runs (97 to 100 atoms): 619 to 1,180 s each on 16 vCPUs (Intel Xeon).", "r²SCAN+rVV10 force constants in VASP, 4 runs (97 to 100 atoms): 394 to 882 s each on 16 vCPUs (AMD EPYC, Intel Xeon).", "r²SCAN+rVV10 elastic constants in VASP, 6 runs (96 to 100 atoms): 964 to 3,169 s each on 16 vCPUs (AMD EPYC).", "HSE06 levels in VASP, 4 runs (97 to 100 atoms): 166 to 220 s each on 16 vCPUs (AMD EPYC, Intel Xeon).", "r²SCAN optical spectrum in VASP, 4 runs (97 to 100 atoms): 355 to 801 s each on 16 vCPUs (AMD EPYC, Intel Xeon).", "r²SCAN response to a field in VASP (again, by damped steps, as the Born charges had missed their sum rule) (97 atoms): 1,945 s on 16 vCPUs (AMD EPYC)."]}